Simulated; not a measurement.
{"formula": "CsCaTbBr6", "space_group": "P-31c", "property": "effective masses", "method": {"name": "r²SCAN+rVV10 without spin–orbit coupling or phonons, as the bare bands' conductivity masses, averaged over each edge's carriers at 300 K", "program": "Our DFT code and BoltzTraP2 26.3.1"}, "notes": ["A carrier's mass is the harmonic mean over directions.", "The distance to the next band is the least at one k-point, among the states within 0.1 eV of the edge.", "Real 4f levels, which are left out, can lie within the gap, and then take the place of a band edge.", "Coordinates of k are in the reciprocal axes of the conventional cell.", "The remaining notes are on the crystal's structure and ground state.", "Tb is calculated as trivalent, with its 4f electrons held in the core, so their moment and levels are left out. Its PAW file is pslibrary's, regenerated with an added f projector that was set by agreement with VASP.", "The gap in r²SCAN+rVV10 is usually too narrow, but the 4f levels that are left out, above all Pr's and Tb's, can really lie inside a wide gap, and make the real one narrower still."], "caution": "Some of these results are doubtful; see the notes after them.", "structure": {"cell": {"a": 7.427, "c": 15.163}, "sites": [["Cs", "2b", 0, 0, 0], ["Ca", "2c", "1/3", "2/3", 0.25], ["Tb", "2d", "2/3", "1/3", 0.25], ["Br", "12i", 0.0076, 0.3866, 0.6409]], "relaxed_in": "r²SCAN+rVV10", "starting_structure": "a calculated one from the Alexandria database"}, "values": {"electron_mass_mₑ": 6.9, "electron_masses_by_direction_mₑ": {"in the ab plane": 5.9, "along c": 10}, "electron_density_of_states_mass_mₑ": 12, "effective_density_of_conduction_states_at_300_K_per_cm3": 1.1e+21, "conduction_bottom_at": "near k = (0.27, 0.27, 0.33)", "distance_to_the_next_conduction_band_eV": 0.0, "hole_mass_mₑ": 5.2, "hole_masses_by_direction_mₑ": {"in the ab plane": 4.4, "along c": 7.8}, "hole_density_of_states_mass_mₑ": 11, "effective_density_of_valence_states_at_300_K_per_cm3": 9e+20, "valence_top_at": "M", "distance_to_the_next_valence_band_eV": 0.0}, "ground_state": {"method": "r²SCAN+rVV10", "program": "our DFT code", "energy_above_hull_meV_per_atom": 34, "magnetic_order_without_4f_moments": "none"}, "notes_on_the_results": {"on_the_method": {"known_error": "We have no test on bands as narrow as its electrons' and holes', whose masses depend strongly on the functional, and whose real carriers often hop as small polarons."}}, "run_times": {"this_property": ["Our DFT code, r²SCAN+rVV10 single point with band energies, 5 runs (18 atoms, 18 k-points): from 10 s (bands at 12 k-points) to 99 s (bands at 320 k-points) on 16 vCPUs, summing to 3.8 min.", "Our DFT code, r²SCAN+rVV10 single point with band energies (18 atoms, 18 k-points, bands at 1 k-point): 21 s on 4 vCPUs (Intel Xeon).", "BoltzTraP2, band interpolation and Boltzmann transport (18 atoms, 22 bands, 321 irreducible k-points): 6 s on 4 vCPUs (Intel Xeon).", "Together these used 62 vCPU-minutes."]}}